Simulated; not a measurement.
{"formula": "Rb2HfSi2O7", "space_group": "P2_1/m", "property": "spin–orbit splittings at the band edges", "method": {"name": "r²SCAN with spin–orbit coupling", "program": "dft", "known_error": "In our tests on 11 semiconductors with no atom heavier than tellurium, r²SCAN's split-off energies were typically 5% under the measured ones (in Carrier and Wei, arXiv:cond-mat/0403409), while its gaps are usually too narrow, and its spin splittings have had only one test against measurement (Sakano et al., arXiv:1205.3005)."}, "notes": ["The bands, and so the gap, were made self-consistent with spin–orbit coupling, with no atom moved.", "The crystal has an inversion, which with time reversal keeps every level twofold, so no band's spins are split.", "The remaining notes are on the crystal's structure and ground state.", "The gap in r²SCAN is typically 20 to 30% too narrow, by our tests."], "structure": {"cell": {"a": 7.212, "b": 5.627, "c": 9.031, "beta": 107.71}, "sites": [["Rb", "2e", 0.185, 0.25, 0.0438], ["Rb", "2e", 0.3066, 0.25, 0.4682], ["Hf", "2e", 0.7705, 0.25, 0.2388], ["Si", "2e", 0.5682, 0.25, 0.8256], ["Si", "2e", 0.9054, 0.25, 0.6664], ["O", "2e", 0.691, 0.25, 0.6977], ["O", "2e", 0.7224, 0.25, 0.9979], ["O", "2e", 0.8478, 0.25, 0.4787], ["O", "4f", 0.0172, 0.0112, 0.7453], ["O", "4f", 0.4376, 0.0111, 0.7861]], "relaxed_in": "r²SCAN", "starting_structure": "a guess, made by putting other elements into another crystal's structure, and relaxing or resizing it with learned potentials"}, "values": {"r²SCAN_gap_without_the_coupling_eV": 5.48, "r²SCAN_gap_with_the_coupling_eV": 5.47, "valence_top_at": "Γ", "conduction_bottom_at": "Γ", "valence_spin_splitting_meV": 0, "valence_spin_splitting_coefficient_α_eV_Å": 0, "conduction_spin_splitting_meV": 0, "conduction_spin_splitting_coefficient_α_eV_Å": 0}, "ground_state": {"method": "r²SCAN", "program": "dft", "energy_above_hull_meV_per_atom": 0, "magnetic_order": "none"}, "notes_on_the_results": {"notes": ["Without the coupling, neither edge is a threefold level that lies clear of the other bands, so no split-off energy is given."]}, "run_times": {"this_property": ["r²SCAN+SOC single point with band energies (24 atoms, 24 k-points, with a search for the band edges over many further k-points): 12 s on 16 vCPUs (AMD EPYC)."]}}